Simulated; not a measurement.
{"formula": "MgFe2O4", "space_group": "Imma", "property": "the optical frequencies, with the atoms that move in each", "method": {"name": "lattice dynamics at Γ, starting from the crystal as relaxed in vdW-DF3-opt2", "program": "VASP 6.6.1", "run_in": "vdW-DF3-opt2", "as_run": ["VASP calculated the vibrations at Γ from displacements in vdW-DF3-opt2, for the relaxed crystal, in its magnetic order."], "in_general": "The harmonic frequencies at the zone centre of the primitive cell are calculated in the ground state's own method and magnetic order, for a metal or an insulator. They leave out the longitudinal shift, anharmonicity and the rest of the zone, so they can't show that a crystal is stable. Against 15 or more crystals' measurements, r²SCAN's and HSE06's highest frequency was typically 2 or 3% off, more if soft. Our DFT code gives the force constants, or VASP the forces on displaced atoms, from which our own scripts take them. The scripts impose the crystal's symmetry and the acoustic sum rule, and find the modes.", "caveats": ["The ground state's runs didn't search the filling of the open d or f shell, so a state of lower energy, perhaps with a gap, may have been missed.", "The real crystal is a cubic spinel that is mostly inverse, with Mg and Fe mixed on the octahedral sites. This is an ordered model of the wholly inverse one, in Imma, whose a and b axes lie at 45° to the cube's."]}, "notes": ["VASP calculated the vibrations at Γ from displacements in vdW-DF3-opt2, for the relaxed crystal, in its magnetic order."], "values": {"lowest_optical_vibration_at_Γ_in_cm⁻¹": 112, "highest_vibration_at_Γ_without_the_longitudinal_shift_in_cm⁻¹": 619}, "structure": {"cell": {"a": 5.859, "b": 5.963, "c": 8.264}, "sites": [["Mg", "4a", 0, 0, 0], ["Fe", "4c", 0.25, 0.25, 0.25], ["Fe", "4e", 0, 0.25, 0.6219], ["O", "8h", 0, 0.0112, 0.2514], ["O", "8i", 0.2415, 0.25, 0.0149]], "relaxed_in": "vdW-DF3-opt2", "starting_structure": "a guess, made by putting its elements into the structure of NiFe2O4 from the Materials Project"}, "notes_on_the_results": {"notes": ["Optical vibrations at Γ in cm⁻¹, each with the element that has the largest share of its kinetic energy: 112 (90% Fe), 140 (75% Fe), 180 (91% Fe), 181 (55% Mg), 200 (80% Fe), 201 (78% Fe), 202 (76% Fe), 208 (70% Fe), 230 (43% Fe), 253 (52% Mg), 253 (100% O), 263 (65% Fe), 276 (79% O), 293 (100% O), 301 (99% O), 314 (100% O), 336 (100% O), 357 (57% Fe), 358 (49% Fe), 372 (69% O), 391 (51% Mg), 392 (53% Mg), 401 (49% O), 410 (45% O), 426 (90% O), 433 (54% Mg), 440 (83% O), 442 (86% O), 462 (71% Mg), 468 (90% O), 483 (83% O), 508 (90% O), 520 (84% O), 525 (93% O), 530 (84% O), 535 (86% O), 537 (91% O), 600 (100% O), 619 (98% O).", "Each element's frequency in cm⁻¹, if one of its atoms moved in every primitive cell, all in step, with the other atoms held, as a root mean square over sites and directions: Mg 351, Fe 265 and O 421. The root mean square of all the frequencies at Γ, with the three acoustic ones as zero, is 373 cm⁻¹."]}, "run_times": {"this_calculation": ["VASP, vdW-DF3-opt2 forces in one displaced cell for Γ phonons, 15 runs (14 atoms, 576 k-points, spin-polarised): 18 to 81 min each on 16 vCPUs, summing to 10 h."]}}